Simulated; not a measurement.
{"formula": "CeAgNSe", "space_group": "P4/nmm", "property": "Bader charges", "method": {"name": "r²SCAN, with Bader's analysis of the density", "program": "our DFT code", "known_error": "In our tests on over 100 crystals, our DFT code's and VASP's mean charges of an element differed by 0.01 e in the median, and by about 0.3 e at most, in perchlorates, where our DFT code's match a calculation with all the electrons."}, "notes": ["A Bader charge is not an oxidation state: in a salt it's usually smaller, and in an alloy it also counts how the atoms share the space.", "Our own script averages the atoms' charges, and gives any maximum of the density on a bond between two like atoms of a non-metal or metalloid to those atoms.", "The remaining notes are on the crystal's structure and ground state.", "r²SCAN puts Cu's and Ag's filled d levels too high, so such a compound's gap is typically 0.6 to 1.1 eV too narrow, and can close."], "values": {"mean_charges_e": {"Ag": 0.26, "Ce": 2.02, "N": -1.41, "Se": -0.87}, "mean_basin_volumes_Å3": {"Ag": 18.5, "Ce": 18.0, "N": 12.7, "Se": 26.6}}, "structure": {"origin_choice": 2, "cell": {"a": 4.007, "c": 9.441}, "sites": [["Ag", "2a", 0.75, 0.25, 0], ["Ce", "2c", 0.25, 0.25, 0.382], ["N", "2b", 0.75, 0.25, 0.5], ["Se", "2c", 0.25, 0.25, 0.7973]], "relaxed_in": "r²SCAN", "starting_structure": "a calculated one, made by putting other elements into a structure from the Materials Project or the Crystallography Open Database and relaxing it with the learned potential PET-OMat"}, "ground_state": {"method": "r²SCAN", "program": "our DFT code", "energy_above_hull_meV_per_atom": 36, "magnetic_order": "none"}, "run_times": {"this_property": ["Our DFT code, r²SCAN single point with Bader charges (8 atoms, 256 k-points): 39 s on 4 vCPUs (Intel Xeon)."]}}